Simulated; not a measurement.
{"formula": "Rb2KBi", "space_group": "P6_3/mmc", "property": "electric field gradients and quadrupole couplings", "method": {"name": "r²SCAN+rVV10", "program": "dft", "known_error": "In our tests on 74 crystals, 83 quadrupole couplings of various elements lay typically 10% from the measured ones, and within 25% four times in five, though small ones can be far off."}, "notes": ["The gradients are for atoms at rest. Vzz is the tensor's principal value of largest size. A coupling is the size of eQVzz/h, for the isotope's tabulated quadrupole moment Q (Stone, IAEA, INDC(NDS)-0833, 2021, and for Bi arXiv:2503.19488). The gradients are calculated with harder PAW data than usual, which can change the gradients at elements other than Bi by about a tenth.", "Spin–orbit coupling is left out, which can move the gradients at and beside Bi. In our tests it moved some heavy elements' by next to nothing, and Bi's in Bi₂Se₃ by over half.", "The remaining notes are on the crystal's structure and ground state.", "Without spin–orbit coupling, the gap in r²SCAN+rVV10 of a compound of Pb, Bi or Po can be far wider than the real one, as it is in PbTe and Bi₂Te₃.", "With spin–orbit coupling a gap in r²SCAN+rVV10 is usually too narrow, so it needn't be nearer the real one than the gap without."], "values": {"sites": {"Rb": {"Vzz_1e21_V_per_m2": -2.13, "asymmetry": 0.0, "isotope": "87Rb", "quadrupole_coupling_size_MHz": 6.86, "highest_NQR_line_MHz": 3.43}, "K": {"Vzz_1e21_V_per_m2": 3.47, "asymmetry": 0.0, "isotope": "39K", "quadrupole_coupling_size_MHz": 5.07, "highest_NQR_line_MHz": 2.53}, "Bi": {"Vzz_1e21_V_per_m2": 6.77, "asymmetry": 0.0, "Vzz_axis": "along c (towards a neighbouring Rb)", "isotope": "209Bi", "quadrupole_coupling_size_MHz": 69.0, "highest_NQR_line_MHz": 11.5}}}, "structure": {"cell": {"a": 6.223, "c": 11.413}, "sites": [["Rb", "4f", "1/3", "2/3", 0.5839], ["K", "2b", 0, 0, 0.25], ["Bi", "2c", "1/3", "2/3", 0.25]], "relaxed_in": "r²SCAN+rVV10", "starting_structure": "a calculated one, made by putting other elements into a structure from the Materials Project or the Crystallography Open Database and relaxing it with the learned potential PET-OMat"}, "ground_state": {"method": "r²SCAN+rVV10", "program": "dft", "energy_above_hull_meV_per_atom": 1, "magnetic_order": "none"}, "notes_on_the_results": {"notes": ["By Löwdin's projections, Bi's p orbital along the axis of Vzz holds 1.56 electrons, and the two across it 1.58 each on average. These counts move charge from anions to cations, so they compare only between sites with like neighbours, and to about 0.03 electron. In our tests an imbalance of under 0.2 electron followed the gradient poorly.", "The remaining notes are on the crystal's structure and ground state.", "Spin–orbit coupling takes the ground state's density of states at the Fermi level from 0.00 to 0.23 per eV per atom."]}, "run_times": {"this_property": ["r²SCAN+rVV10 single point with electric field gradients (8 atoms, 144 k-points, 800 eV cutoff): 59 s on 4 vCPUs (Intel Xeon).", "r²SCAN+rVV10 single point (8 atoms, 144 k-points): 24 s on 4 vCPUs (Intel Xeon).", "Together these used 5.5 vCPU-minutes."]}}